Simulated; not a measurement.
{"formula": "ThSn2", "space_group": "Cmcm", "property": "orbital make-up of the electronic states", "method": {"name": "r²SCAN, with Löwdin's projections of the states", "program": "our DFT code", "known_error": "In our tests on 61 crystals, our DFT code and VASP agreed within 0.05 eV on a centre and 1 point on a share nine times in ten, but another choice of orbitals often changes a share by 10 to 60% of itself, and typically moves a centre by 0.1 eV, or by 0.3 for an early metal's d and 0.7 for a metal's p."}, "notes": ["Our DFT code projects the states on free atoms' orbitals, made orthogonal by Löwdin's method, and our own script averages over energy, so counts and shares are approximate.", "A shell's centre is the mean energy of the middle 80% of its filled states, over all its element's atoms, and its marks are the means around their 10% and 90% points. Its count includes its share of the bonds, so a formally empty shell has one too.", "Energies are from the Fermi level, and states are counted down to −12 eV, or −17 for Th 6d, Sn 5s and Sn 5p. A shell may have gaps between its marks, so its centre is a mean and needn't be a level. Weight in a distant band can pull a mark far out, and the centre too.", "Densities of states are of both spins, and are converged to about 5%, except beside narrow peaks and in dips. Those at the Fermi level are averaged over about 0.1 eV, so beside a steep edge they take in its tail.", "The rest of the states lies in shells that aren't named, such as most elements' outer s, or in no orbital, as between the atoms. Most metals' empty p shells aren't projected on, so their neighbours' counts and shares take in part of that weight.", "The d shell of Th is wide enough to take in part of the neighbours' states, so its weight in the filled states and at the Fermi level can be too high.", "The f shell of Th is empty in the free atom, so its count is mixed in from other states, and its weight in the filled states and at the Fermi level depends much on the projection.", "These states are calculated without spin–orbit coupling, which would split Sn 5p, Th 5f and Th 6d."], "values": {"filled_shells": {"Th 6d": {"electrons_per_atom": 3.0, "centre_eV": -2.34, "lower_mark_eV": -7.0, "upper_mark_eV": -0.7}, "Th 5f": {"electrons_per_atom": 0.4, "centre_eV": -1.47, "lower_mark_eV": -4.7, "upper_mark_eV": -0.2}, "Sn 5s": {"electrons_per_atom": 1.4, "centre_eV": -7.23, "lower_mark_eV": -9.2, "upper_mark_eV": -3.7}, "Sn 5p": {"electrons_per_atom": 2.6, "centre_eV": -2.4, "lower_mark_eV": -6.1, "upper_mark_eV": -0.9}}, "states_at_the_fermi_level_per_eV_per_atom": 0.35, "mean_states_per_eV_per_atom_in_ranges_from_the_fermi_level": {"−1.5 to 0 eV": 0.68, "−0.3 to 0 eV": 0.33, "0 to 0.3 eV": 0.45, "0 to 1.5 eV": 0.8}, "shares_at_the_fermi_level_percent": {"Sn 5p": 36, "Th 6d": 34, "Th 5f": 21, "Sn 5s": 5, "the rest": 3}, "states_at_the_fermi_level_per_eV_per_atom_of_its_element": {"Th 6d": 0.36, "Th 5f": 0.23, "Sn 5s": 0.029, "Sn 5p": 0.19}}, "structure": {"cell": {"a": 4.492, "b": 17.429, "c": 4.384}, "sites": [["Th", "4c", 0, 0.105, 0.25], ["Sn", "4c", 0, 0.4419, 0.25], ["Sn", "4c", 0, 0.7497, 0.25]], "relaxed_in": "r²SCAN", "starting_structure": "a measured one from the Crystallography Open Database"}, "ground_state": {"method": "r²SCAN", "program": "our DFT code", "energy_above_hull_meV_per_atom": 0, "magnetic_order": "none"}, "notes_on_the_results": {"notes": ["Within 1.5 eV of the Fermi level the density of states, per eV and atom and averaged over about 0.1 eV, is highest (1.92) at the upper end of that range. Within 1.5 eV of the Fermi level it is lowest (0.31) at −0.05 eV."]}, "run_times": {"this_property": ["Our DFT code, r²SCAN single point with density of states (6 atoms, 8×8×8 k-mesh, 15×15×15 k-mesh for the density of states): 29 s on 16 vCPUs (AMD EPYC)."]}}